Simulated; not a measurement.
{"material": "amorphous SiO₂/largely crystalline HfO₂ with an oxide layer of 75% Ga and 25% W", "family": "dipole layers between amorphous silica and largely crystalline hafnia", "design": {"dopant": "W", "codopant": "Ga", "share": 75}, "added_cations_1e14_per_cm2": {"Ga": 5.44, "W": 1.81}, "method": "Learned potentials made this structure. NEP89 quenched the two films, and PET-MAD relaxed them, and then, with every mass set to 25 u, melted the middle of the stack at 5000 K, held it at 3200 K for 4.5 ps, cooled it to 1400 K in 9 ps and then to 100 K, and relaxed it. r²SCAN at 500 eV (PAW, Γ point, dipole correction) then relaxed it for up to 12 steps, towards 0.12 eV/Å. Atoms tagged 0 stayed where the potentials put them, and those tagged 2 moved as one body. The undoped stacks' and crystalline oxides' values were calculated beforehand in the DFT code, with the same PAW files. A threshold shift is the vacuum step of a blank, which is the same stack with a layer of HfO₂, less this stack's.", "check_against_measurements": "This method missed its check: for six elements, differences between mean shifts were 0.32 V off, where 0.25 was allowed and predicting no change gives 0.44. That supports a large change's direction, and not its size. The other quantities are unchecked. No measured shift was compared for Ga. No measured shift was compared for W.", "limits": "There is no silicon channel, gate metal or fixed charge, and the layer was put at the interface by hand. The potentials have no explicit long-range electrostatics. PET-MAD's energies favour large dipoles more than r²SCAN's do, so it probably exaggerates differences between layers. The slab's free faces can set its gap. The melt's height is fixed by an assumed volume for each oxide, which the added thickness mostly repeats.", "note": "This is one small glass. Its step scatters from glass to glass by 0.6 to 1.2 V, depending on the layer, so only the mean of many is a prediction. A state's shares are as the DFT code divides it among the atoms, and another division would give other shares.", "zero_of_the_shifts": "The blank only adds HfO₂ to HfO₂, which should shift nothing, yet its vacuum step lies 0.26 ± 0.05 V from that of the stack with no layer, for an unknown cause. So the zero of these shifts is unsure by about that much, and those from the blank were mostly more negative than the measured ones.", "threshold_shift_of_all_cells_V": {"mean": 0.185, "standard_error": 0.071, "cells": 127, "mean_from_the_stack_with_no_layer": 0.453}, "r2SCAN": {"vacuum_step_hafnia_less_silica_eV": -3.067, "slab_gap_eV": 3.33, "highest_filled_state_shares": {"O": 0.96, "Si": 0.04, "Hf": 0.0, "W": 0.0, "Ga": 0.0}, "lowest_empty_state_shares": {"O": 0.4, "Si": 0.02, "Hf": 0.06, "W": 0.49, "Ga": 0.03}, "threshold_shift_V": 1.064, "largest_force_left_eV_per_angstrom": 0.105, "dopants": {"Ga": {"effective_coordination_number": 4.17, "oxygen_bond_angstrom": 1.874, "share_of_its_oxygens_on_Si": 0.43, "share_of_its_oxygens_on_Hf": 0.57}, "W": {"effective_coordination_number": 3.85, "oxygen_bond_angstrom": 1.781, "share_of_its_oxygens_on_Si": 0.12, "share_of_its_oxygens_on_Hf": 0.38}}, "Si_O_Si_bridges": 40, "oxygens_on_one_Si": 16, "O_O_bonds": 0}, "structure_from_the_learned_potentials": {"cell_angstrom": [10.5, 10.5, 30.0], "elements": "O O Si O Si Si Si O O O O Si O O O O O O O Si O Si O Si O Si Si O O Si O Si O O O O O Si O O Si O Si Si O O Si O O O O Si Si O O O Si O Si O O O O O O O O Si O Si Si O Hf O O Hf O Hf O O Hf O Hf O O O O O Hf Hf O O Hf O O O O Hf O O Hf O O O O O O O Hf Hf O O O O Hf O Hf O Hf Hf O O Hf Hf Hf O O Hf O O Hf O Hf O O O O Hf O Hf O O O O W O O O Ga O Ga O O O O O O O Ga W O O O O Ga Ga Ga", "tags": "01110001101101101001010101101101101111000100010111111011000110001001110122111111122221211221121121211211112212212122222112221121222221112211212111111111111111111111111", "positions_angstrom": [[1.367, 3.552, 9.368], [9.806, 3.379, 11.097], [7.856, 6.273, 10.768], [0.594, 1.56, 17.644], [2.68, 0.043, 7.573], [1.785, 3.06, 7.872], [7.221, 2.867, 6.257], [2.252, 1.096, 13.126], [9.074, 5.983, 11.811], [1.906, 1.447, 7.805], [6.739, 10.146, 11.972], [3.547, 8.023, 12.657], [5.672, 4.278, 8.96], [3.175, 1.635, 18.87], [4.882, 7.438, 13.359], [3.459, 10.0, 8.919], [5.833, 4.747, 14.273], [0.466, 3.497, 6.947], [2.461, 7.602, 8.899], [8.424, 2.925, 11.78], [6.526, 1.433, 5.856], [9.489, 6.362, 13.359], [8.234, 2.994, 7.609], [7.681, 9.457, 10.848], [9.153, 5.465, 6.879], [1.756, 6.346, 14.342], [7.278, 0.654, 13.164], [6.089, 9.77, 7.09], [9.147, 10.01, 11.123], [1.711, 10.124, 13.476], [8.081, 5.749, 9.198], [0.207, 10.225, 10.884], [0.675, 1.252, 10.587], [5.876, 3.805, 6.47], [7.278, 3.01, 10.645], [9.554, 7.94, 13.485], [7.574, 7.848, 10.873], [0.795, 2.866, 10.741], [10.291, 7.312, 8.192], [7.688, 7.738, 7.667], [4.943, 3.433, 7.781], [10.147, 9.824, 19.099], [8.811, 6.591, 8.0], [9.366, 3.856, 6.727], [3.839, 0.305, 6.425], [3.765, 8.334, 11.072], [5.399, 0.698, 6.822], [1.733, 3.328, 12.003], [7.94, 3.838, 13.019], [0.912, 2.76, 14.558], [0.388, 5.592, 13.795], [7.481, 4.494, 14.398], [6.027, 4.052, 10.539], [5.242, 8.067, 8.88], [6.506, 5.482, 11.155], [8.522, 1.495, 12.49], [3.756, 8.474, 9.451], [8.5, 3.417, 5.337], [6.584, 8.789, 8.257], [4.847, 3.514, 11.498], [9.968, 3.948, 16.705], [1.533, 9.385, 7.277], [3.312, 3.668, 7.57], [7.314, 9.8, 9.306], [7.913, 10.326, 14.39], [0.505, 9.265, 9.669], [5.182, 1.82, 8.012], [7.821, 7.851, 17.059], [6.11, 1.666, 13.651], [2.105, 2.636, 13.411], [1.046, 8.33, 8.455], [7.438, 8.749, 18.471], [8.441, 9.647, 23.128], [4.943, 0.582, 24.655], [1.231, 7.206, 15.606], [1.485, 0.337, 19.094], [1.442, 9.504, 20.92], [1.539, 5.632, 19.463], [8.621, 6.888, 20.465], [6.462, 1.217, 19.067], [10.149, 3.031, 20.592], [10.188, 5.515, 22.847], [1.437, 4.396, 23.132], [3.191, 0.259, 22.844], [3.189, 5.506, 22.837], [8.712, 1.714, 20.148], [10.191, 0.264, 22.836], [8.209, 1.06, 17.138], [6.789, 2.507, 17.074], [6.691, 6.982, 24.229], [1.439, 0.581, 24.657], [2.303, 7.005, 12.951], [6.851, 8.043, 20.473], [1.436, 3.023, 24.606], [5.032, 4.024, 20.977], [10.182, 4.581, 19.251], [4.936, 3.024, 24.61], [5.092, 6.689, 15.158], [3.189, 2.98, 22.65], [6.2, 6.314, 19.553], [6.579, 2.714, 20.558], [8.438, 5.835, 24.663], [3.241, 9.693, 19.124], [1.496, 4.225, 21.022], [1.388, 6.96, 20.918], [1.63, 9.456, 17.352], [10.19, 8.238, 22.65], [6.69, 8.236, 22.646], [8.207, 5.333, 19.199], [10.191, 6.985, 24.234], [4.94, 5.833, 24.652], [8.312, 5.875, 14.421], [10.191, 2.988, 22.649], [8.288, 4.114, 21.024], [3.191, 6.98, 24.225], [3.19, 8.232, 22.641], [10.192, 1.731, 24.23], [6.692, 0.263, 22.838], [6.691, 1.729, 24.234], [3.235, 2.902, 20.487], [8.354, 9.402, 20.938], [8.441, 0.581, 24.656], [1.44, 9.646, 23.128], [3.19, 1.729, 24.234], [10.216, 8.233, 20.434], [3.238, 4.441, 19.148], [8.44, 8.276, 24.602], [3.093, 8.26, 20.551], [4.939, 8.274, 24.599], [8.442, 3.023, 24.604], [4.94, 4.392, 23.131], [6.691, 5.511, 22.84], [8.44, 4.398, 23.134], [4.814, 1.52, 20.856], [4.962, 2.685, 16.515], [3.136, 5.6, 14.919], [1.442, 8.275, 24.6], [4.942, 9.646, 23.128], [1.222, 1.771, 20.488], [8.308, 0.192, 18.832], [1.442, 5.834, 24.658], [5.043, 8.954, 20.867], [6.685, 2.984, 22.653], [5.055, 10.177, 17.569], [0.739, 2.875, 16.399], [3.226, 0.415, 15.722], [3.105, 9.308, 13.543], [3.488, 3.179, 14.106], [4.659, 5.634, 18.703], [0.993, 9.619, 12.128], [3.852, 4.029, 15.94], [4.824, 5.438, 16.89], [3.896, 8.14, 15.996], [3.306, 6.894, 19.136], [7.646, 3.587, 15.702], [0.608, 10.082, 14.667], [8.31, 6.408, 17.581], [2.175, 3.824, 16.826], [5.146, 3.137, 13.236], [3.479, 9.646, 16.828], [6.615, 7.684, 16.026], [0.386, 7.227, 18.632], [9.196, 8.592, 16.42], [6.958, 3.747, 18.735], [4.695, 0.529, 19.236], [0.452, 8.052, 16.962], [9.415, 9.36, 14.571]]}, "structure_after_r2SCAN": {"cell_angstrom": [10.5, 10.5, 30.0], "elements": "O O Si O Si Si Si O O O O Si O O O O O O O Si O Si O Si O Si Si O O Si O Si O O O O O Si O O Si O Si Si O O Si O O O O Si Si O O O Si O Si O O O O O O O O Si O Si Si O Hf O O Hf O Hf O O Hf O Hf O O O O O Hf Hf O O Hf O O O O Hf O O Hf O O O O O O O Hf Hf O O O O Hf O Hf O Hf Hf O O Hf Hf Hf O O Hf O O Hf O Hf O O O O Hf O Hf O O O O W O O O Ga O Ga O O O O O O O Ga W O O O O Ga Ga Ga", "tags": "01110001101101101001010101101101101111000100010111111011000110001001110122111111122221211221121121211211112212212122222112221121222221112211212111111111111111111111111", "positions_angstrom": [[1.367, 3.552, 9.368], [9.776, 3.395, 11.027], [7.854, 6.28, 10.757], [0.646, 1.713, 17.628], [2.68, 0.043, 7.573], [1.785, 3.06, 7.872], [7.221, 2.867, 6.257], [2.304, 1.119, 13.072], [9.114, 6.034, 11.766], [1.906, 1.447, 7.805], [6.703, 10.186, 11.938], [3.556, 8.042, 12.612], [5.672, 4.278, 8.96], [3.29, 1.71, 18.698], [4.908, 7.483, 13.292], [3.459, 10.0, 8.919], [5.852, 4.79, 14.166], [0.466, 3.497, 6.947], [2.461, 7.602, 8.899], [8.416, 2.911, 11.72], [6.526, 1.433, 5.856], [9.524, 6.408, 13.31], [8.234, 2.994, 7.609], [7.655, 9.451, 10.848], [9.153, 5.465, 6.879], [1.8, 6.391, 14.265], [7.26, 0.675, 13.13], [6.089, 9.77, 7.09], [9.131, 9.97, 11.153], [1.73, 10.164, 13.439], [8.081, 5.749, 9.198], [0.182, 10.223, 10.873], [0.631, 1.257, 10.588], [5.876, 3.805, 6.47], [7.238, 2.96, 10.626], [9.62, 7.979, 13.461], [7.512, 7.844, 10.898], [0.766, 2.869, 10.718], [10.291, 7.312, 8.192], [7.688, 7.738, 7.667], [4.943, 3.433, 7.781], [10.294, 9.886, 18.945], [8.811, 6.591, 8.0], [9.366, 3.856, 6.727], [3.839, 0.305, 6.425], [3.777, 8.39, 11.057], [5.399, 0.698, 6.822], [1.685, 3.344, 11.99], [7.986, 3.863, 12.947], [0.935, 2.757, 14.536], [0.412, 5.63, 13.781], [7.496, 4.544, 14.291], [6.02, 4.041, 10.527], [5.242, 8.067, 8.88], [6.536, 5.448, 11.168], [8.521, 1.502, 12.472], [3.756, 8.474, 9.451], [8.5, 3.417, 5.337], [6.584, 8.789, 8.257], [4.824, 3.518, 11.474], [9.906, 4.048, 16.592], [1.533, 9.385, 7.277], [3.312, 3.668, 7.57], [7.314, 9.8, 9.306], [7.891, 10.324, 14.342], [0.505, 9.265, 9.669], [5.182, 1.82, 8.012], [7.916, 7.944, 16.926], [6.118, 1.702, 13.661], [2.117, 2.65, 13.371], [1.046, 8.33, 8.455], [7.543, 8.839, 18.334], [8.61, 9.692, 22.947], [5.112, 0.628, 24.474], [1.33, 7.325, 15.489], [1.626, 0.407, 18.964], [1.612, 9.569, 20.739], [1.703, 5.705, 19.284], [8.783, 6.94, 20.274], [6.627, 1.261, 18.921], [10.314, 3.086, 20.405], [10.357, 5.56, 22.665], [1.605, 4.441, 22.951], [3.36, 0.304, 22.662], [3.358, 5.551, 22.656], [8.874, 1.781, 19.967], [10.36, 0.309, 22.654], [8.357, 1.172, 16.966], [6.812, 2.524, 16.92], [6.86, 7.027, 24.047], [1.608, 0.626, 24.475], [2.332, 6.995, 12.85], [7.017, 8.1, 20.302], [1.605, 3.068, 24.425], [5.2, 4.098, 20.803], [10.35, 4.65, 19.083], [5.105, 3.07, 24.429], [5.198, 6.735, 15.057], [3.357, 3.026, 22.469], [6.366, 6.373, 19.409], [6.742, 2.783, 20.378], [8.607, 5.88, 24.481], [3.422, 9.77, 18.934], [1.654, 4.299, 20.844], [1.56, 7.025, 20.742], [1.758, 9.569, 17.234], [10.358, 8.283, 22.468], [6.859, 8.281, 22.464], [8.38, 5.379, 19.0], [10.359, 7.03, 24.053], [5.109, 5.878, 24.47], [8.312, 5.931, 14.34], [10.36, 3.033, 22.467], [8.456, 4.173, 20.847], [3.36, 7.025, 24.044], [3.359, 8.277, 22.46], [10.36, 1.776, 24.049], [6.861, 0.308, 22.657], [6.86, 1.774, 24.052], [3.375, 2.966, 20.309], [8.525, 9.448, 20.783], [8.61, 0.626, 24.475], [1.609, 9.691, 22.946], [3.359, 1.774, 24.053], [10.366, 8.285, 20.257], [3.4, 4.508, 18.997], [8.608, 8.322, 24.42], [3.263, 8.334, 20.365], [5.108, 8.319, 24.418], [8.611, 3.068, 24.422], [5.108, 4.437, 22.95], [6.86, 5.556, 22.659], [8.609, 4.443, 22.952], [4.961, 1.601, 20.665], [4.959, 2.78, 16.462], [3.187, 5.666, 14.857], [1.611, 8.32, 24.419], [5.11, 9.691, 22.946], [1.393, 1.836, 20.378], [8.477, 0.272, 18.628], [1.611, 5.879, 24.476], [5.205, 9.014, 20.708], [6.854, 3.029, 22.471], [5.203, 10.345, 17.351], [0.719, 3.006, 16.347], [3.312, 0.463, 15.55], [3.088, 9.298, 13.522], [3.484, 3.219, 14.07], [4.832, 5.684, 18.582], [0.986, 9.645, 12.118], [3.859, 4.126, 15.873], [4.921, 5.501, 16.773], [4.013, 8.196, 15.918], [3.486, 6.965, 18.978], [7.648, 3.646, 15.601], [0.628, 10.168, 14.636], [8.434, 6.506, 17.43], [2.137, 4.0, 16.757], [5.148, 3.161, 13.202], [3.61, 9.735, 16.689], [6.703, 7.77, 15.916], [0.54, 7.311, 18.468], [9.28, 8.717, 16.333], [7.097, 3.798, 18.556], [4.842, 0.627, 19.04], [0.552, 8.196, 16.818], [9.445, 9.444, 14.467]]}, "run_times": ["melt and quench of 2 cells with the learned potential PET-MAD, 64 runs (167 atoms): 2,090 to 6,713 s each on 4 vCPUs (AMD EPYC, Intel Xeon).", "r²SCAN relaxation, 127 runs (167 atoms): 114 to 1,337 s each on 16 vCPUs (AMD EPYC, Intel Xeon).", "HSE06 single point, 4 runs (167 atoms): 432 to 1,443 s each on 16 vCPUs (AMD EPYC, Intel Xeon)."]}